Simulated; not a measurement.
{"formula": "CuCoCrO4", "space_group": "P4_122", "property": "effective masses", "method": {"name": "r²SCAN+U without spin–orbit coupling or phonons, as the bare bands' conductivity masses, averaged over each edge's carriers at 300 K", "program": "The DFT code and BoltzTraP2 26.3.1"}, "notes": ["A carrier's mass is the harmonic mean over directions.", "The distance to the next band is the least at one k-point, among the states within 0.1 eV of the edge.", "A density-of-states mass is that of one band with both spins which would hold as many carriers.", "The moments are held in their order, which a real crystal may have lost at 300 K. Another order, even of nearly the same energy, can halve or double a heavy mass.", "These masses can depend strongly on the U, and with the same U two codes differed by a quarter in one of our tests. Real carriers in such a crystal may hop as small polarons, which are left out.", "Coordinates of k are in the reciprocal axes of the conventional cell.", "The remaining notes are on the crystal's structure and ground state.", "r²SCAN binds monovalent Cu in oxides too weakly against divalent Cu and the metal, by about 0.1 eV for each Cu atom in our test against measurement. So it makes Cu₂O unstable against CuO and Cu, though the real one is stable.", "r²SCAN+U can choose the wrong magnetic order, or give one to a crystal that really has none."], "caution": "Some of these results are doubtful; see the notes after them.", "values": {"electron_mass_mₑ": 4.5, "electron_masses_by_direction_mₑ": {"in the ab plane": 6.5, "along c": 2.8}, "electron_density_of_states_mass_mₑ": 5.0, "effective_density_of_conduction_states_at_300_K_per_cm3": 2.8e+20, "conduction_bottom_at": "Γ", "distance_to_the_next_conduction_band_of_its_spin_eV": 0.05, "distance_to_the_conduction_bottom_of_the_other_spin_eV": 1.9, "hole_mass_mₑ": 5.2, "hole_masses_by_direction_mₑ": {"in the ab plane": 4.7, "along c": 6.5}, "hole_density_of_states_mass_mₑ": 8.9, "effective_density_of_valence_states_at_300_K_per_cm3": 6.6e+20, "valence_top_at": "near k = (0.36, 0.36, 0.28)", "distance_to_the_next_valence_band_of_its_spin_eV": 0.0, "distance_to_the_valence_top_of_the_other_spin_eV": 0.6}, "structure": {"cell": {"a": 5.944, "c": 7.651}, "sites": [["Cu", "4c", 0.2475, 0.2475, 0.375], ["Co", "4a", 0, 0.2453, 0], ["Cr", "4b", 0.5, 0.2431, 0], ["O", "8d", 0.034, 0.2432, 0.751], ["O", "8d", 0.2447, 0.4589, 0.0054]], "relaxed_in": "r²SCAN+U (U = 2.3 eV on Co and 1 eV on Cr)", "starting_structure": "a calculated one from the Open Quantum Materials Database"}, "ground_state": {"method": "r²SCAN+U", "program": "dft", "energy_above_hull_meV_per_atom": 39, "magnetic_order": "ferrimagnetic", "kind_of_order_is_decided_in_this_method": false}, "notes_on_the_results": {"notes": ["The gap of these bands, 0.21 eV, is well under HSE06's, 2.18, but HSE06 can overstate the gaps of such compounds, so either may be the nearer.", "The real crystal may be a metal, without these band edges.", "The remaining notes are on the crystal's structure and ground state.", "One compound that might be among its lowest competing phases, Cu₅Co₁₉O₃₂ (structure by analogy, space group R3m, with 56 atoms in its primitive cell), went uncalculated, so the energy above the hull may be too low.", "The magnetic order is undecided, since the states that were compared may fill their orbitals differently.", "The crystal has moments on Cu, which has no U, and in our tests on such compounds so narrow a gap in r²SCAN+U was typically a seventh of HSE06's."], "on_the_method": {"known_error": "We have no test on magnets or on bands as narrow as its electrons' and holes', whose masses depend strongly on the functional and the U, and whose real carriers often hop as small polarons."}}, "run_times": {"this_property": ["r²SCAN+U single point with band energies, 6 runs (28 atoms, 150 k-points, spin-polarised): from 48 s (bands at 2 k-points) to 3.7 min (bands at 320 k-points) on 16 vCPUs (AMD EPYC), summing to 14 min.", "BoltzTraP2, band interpolation and Boltzmann transport (28 atoms, 12 bands, 582 irreducible k-points): 7 s on 4 vCPUs (Intel Xeon).", "Together these used 3.8 vCPU-hours."]}}